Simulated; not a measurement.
{"formula": "BaNiAuSn2", "space_group": "P4/nmm", "property": "Bader charges", "method": {"name": "r²SCAN, with Bader's analysis of the density", "program": "our DFT code", "known_error": "In our tests on over 100 crystals, our DFT code's and VASP's mean charges of an element differed by 0.01 e in the median, and by about 0.3 e at most, in perchlorates, where our DFT code's match a calculation with all the electrons."}, "notes": ["Sites are numbered by element in the order of the structure's list, and are given only where an element's atoms differ by 0.05 e or more.", "A Bader charge is not an oxidation state: in a salt it's usually smaller, and in an alloy it also counts how the atoms share the space.", "Our own script averages the atoms' charges, and gives any maximum of the density on a bond between two like atoms of a non-metal or metalloid to those atoms.", "Electrons between the atoms, as in an electride, count as an atom's unless the density has a maximum there.", "The values leave out spin–orbit coupling."], "structure": {"origin_choice": 2, "cell": {"a": 4.744, "c": 10.603}, "sites": [["Ba", "2c", 0.25, 0.25, 0.2476], ["Ni", "2c", 0.25, 0.25, 0.6108], ["Au", "2a", 0.75, 0.25, 0], ["Sn", "2b", 0.75, 0.25, 0.5], ["Sn", "2c", 0.25, 0.25, 0.8546]], "relaxed_in": "r²SCAN", "starting_structure": "a calculated one from the Open Quantum Materials Database"}, "values": {"mean_charges_e": {"Ba": 1.25, "Ni": -0.55, "Au": -0.81, "Sn": 0.05}, "charges_of_unlike_sites_e": {"Sn1": -0.07, "Sn2": 0.17}, "mean_basin_volumes_Å3": {"Ba": 25.5, "Ni": 18.4, "Au": 25.7, "Sn": 24.9}}, "ground_state": {"method": "r²SCAN", "program": "our DFT code", "energy_above_hull_meV_per_atom": 70, "magnetic_order": "none"}, "run_times": {"this_property": ["Our DFT code, r²SCAN single point with Bader charges (10 atoms, 384 k-points): 32 s on 4 vCPUs (AMD EPYC)."]}}